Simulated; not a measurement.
{"formula": "V3WAl", "space_group": "P-1", "property": "Bader charges", "method": {"name": "r²SCAN, with Bader's analysis of the density", "program": "our DFT code", "known_error": "In our tests on over 100 crystals, our DFT code's and VASP's mean charges of an element differed by 0.01 e in the median, and by about 0.3 e at most, in perchlorates, where our DFT code's match a calculation with all the electrons."}, "notes": ["Sites are numbered by element in the order of the structure's list, and are given only where an element's atoms differ by 0.05 e or more.", "A Bader charge is not an oxidation state: in a salt it's usually smaller, and in an alloy it also counts how the atoms share the space.", "Our own script averages the atoms' charges, and gives any maximum of the density on a bond between two like atoms of a non-metal or metalloid to those atoms.", "Electrons between the atoms, as in an electride, count as an atom's unless the density has a maximum there.", "The values leave out spin–orbit coupling."], "values": {"mean_charges_e": {"V": 0.33, "W": -0.96, "Al": -0.03}, "charges_of_unlike_sites_e": {"V1": 0.21, "V2": 0.41, "V3": 0.31, "V4": 0.35, "V5": 0.35, "V6": 0.34, "W1": -1.23, "W2": -0.69, "Al1": 0.1, "Al2": -0.15}, "mean_basin_volumes_Å3": {"V": 12.4, "W": 19.4, "Al": 14.4}}, "structure": {"cell": {"a": 5.055, "b": 7.416, "c": 7.992, "alpha": 82.01, "beta": 80.25, "gamma": 75.02}, "sites": [["V", "2i", 0.0071, 0.0456, 0.1687], ["V", "2i", 0.1071, 0.2554, 0.8754], ["V", "2i", 0.2304, 0.4609, 0.5723], ["V", "2i", 0.3387, 0.6347, 0.2775], ["V", "2i", 0.3862, 0.7485, 0.6202], ["V", "2i", 0.4227, 0.8501, 0.9841], ["W", "2i", 0.179, 0.3376, 0.2268], ["W", "2i", 0.2738, 0.5537, 0.9223], ["Al", "2i", 0.0757, 0.1538, 0.5321], ["Al", "2i", 0.4745, 0.9483, 0.3067]], "relaxed_in": "r²SCAN", "starting_structure": "a calculated one from the Alexandria database"}, "ground_state": {"method": "r²SCAN", "program": "our DFT code", "energy_above_hull_meV_per_atom": 108, "magnetic_order": "none"}, "run_times": {"this_property": ["Our DFT code, r²SCAN single point with Bader charges (20 atoms, 336 k-points): 2.0 min on 16 vCPUs (Intel Xeon)."]}}